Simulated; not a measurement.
{"formula": "LaInGeS4", "space_group": "P2_1", "property": "point defect", "of": {"defect": "Sn on In's site"}, "method": {"name": "r²SCAN+rVV10 supercell at one k-point, searched from several starting structures in PBEsol, corrected for its size, and set against HSE06's band edges", "program": "VASP 6.6.1, with our DFT code for the band edges and the permittivity, and pydefect 0.10.1 for the correction"}, "notes": ["Charges from +1 to −1 were calculated, in a supercell of 56 atoms whose images lie 11.3 Å apart. There, at one mean-value k-point, away from Γ, VASP relaxed eleven defect structures with PBEsol, and then, with r²SCAN+rVV10, the best at each charge that the defect held. A relaxation stops, often at its first step in the second functional, once it is predicted to gain under 4 meV more in the first or 8 meV in the second, and that gain is counted. One that runs out of steps may have up to 50 meV left. The size correction (after Kumagai and Oba) uses a static permittivity of 15.1 to 19.4 by axis.", "Only the nearest neighbours are listed, so longer bonds may be left out.", "The remaining notes are on the crystal's structure and ground state.", "The gap in r²SCAN+rVV10 is typically 20 to 30% too narrow, by our tests."], "caution": "Some of these results are doubtful; see the notes after them.", "values": {"host_band_gap_eV": 2.17, "stable_charges": [1, -1], "transition_levels": [{"charges": "+1/-1", "above_valence_band_eV": 1.33, "below_conduction_band_eV": 0.84}], "formation_energy_with_fermi_level_at_valence_band_top_eV": {"+1": -1.05, "-1": 1.6}, "formation_energy_with_fermi_level_in_mid_gap_eV": 0.03, "growth_for_these_energies": {"favours_the_defect": "most", "chemical_potentials_from_elements_at_0_K_eV": {"Sn": -0.42, "In": -0.99}, "in_equilibrium_with": ["the phases into which the crystal would decompose, in its place", "elemental Ge", "solid In₂S₃ from the Materials Project", "solid InGeS₃ from our own calculations", "solid SnS from the Materials Project"]}}, "structure": {"cell": {"a": 6.658, "b": 6.712, "c": 8.517, "beta": 107.42}, "sites": [["La", "2a", 0.2355, 0, 0.0554], ["In", "2a", 0.2801, 0.0933, 0.5676], ["Ge", "2a", 0.2111, 0.5316, 0.8064], ["S", "2a", 0.0244, 0.2744, 0.2364], ["S", "2a", 0.0147, 0.2599, 0.7778], ["S", "2a", 0.4046, 0.5675, 0.0688], ["S", "2a", 0.4103, 0.5181, 0.6423]], "relaxed_in": "r²SCAN+rVV10", "starting_structure": "a calculated one from the Open Quantum Materials Database"}, "ground_state": {"method": "r²SCAN+rVV10", "program": "our DFT code", "energy_above_hull_meV_per_atom": 126, "magnetic_order": "none"}, "notes_on_the_results": {"notes": ["Aligned by the mean electrostatic potential, HSE06's valence-band top lies 0.21 eV below r²SCAN+rVV10's, and its conduction-band bottom 0.23 eV above r²SCAN+rVV10's, whose gap is 1.73 eV with the supercell's settings. Unless it is said below, a deep level stays put while those edges move, so its depth changes by that edge's shift.", "The level (+1/−1) takes more than one electron at once (negative U), and there the charge 0 lies 0.23 eV higher with its electron self-trapped (and its self-interaction taken out).", "At a charge of +1, it has 5 S at 2.68 to 3.23 Å, where In had 5 S at 2.99 to 3.18 Å, and lies 0.3 Å off the site. At a charge of −1, it has 4 S at 2.47 to 3.34 Å, where In had 5 S at 2.99 to 3.18 Å (of which 1 S is now 3.36 Å away), and 2 S atoms have moved 0.7 Å off their sites.", "These energies put the crystal 126 meV per atom above its competing phases of other formulas, so it is taken as level with them, which narrows the chemical potentials' range or fixes them.", "The following capture's numbers are only for information, and aren't settled, since one of its two states is never stable. At a charge of 0 the defect can capture a hole from the valence-band top, which frees 1.56 eV. The atoms then move, by 6.2 amu^½ Å in mass-weighted distance, and give 0.89 eV to phonons, so the emission peaks at 0.67 eV. Of that relaxation, 0.14 eV is the correction for the cell's size, mostly for the ions' polarisation beyond it. The motion and its forces are only those within the cell. By the forces that set off that motion, the phonons' mean energy is 22 meV, and so the Huang–Rhys factor is 40. That makes the band 0.33 eV wide at half its height in the cold, and 0.52 eV at 300 K. The two states' parabolas cross 0.13 eV up, which is the classical barrier to capture without light. Any error in HSE06's gap passes into these energies. This capture is at the level (+1/0), 1.56 eV above the valence-band top and 0.61 eV below the conduction-band bottom. That isn't among the levels above, since the state at a charge of 0 misses being stable by 0.23 eV where it comes nearest. In that state the electron traps itself. 28% of its orbital is on one Ge, with 39% in all on three S nearby. The Ge's 4 bonds to S, of 2.20 to 2.25 Å, lengthen by between 0.06 and 0.25 Å. The Ge moves 0.27 Å relative to those neighbours.", "Much of the conduction-band bottom lies on La, whose 4f levels r²SCAN+rVV10 misplaces, so the defect's levels are less sure than usual.", "With the Fermi level at the valence-band top, the formation energy is 0.51 eV at a charge of 0. By these runs that charge is never stable.", "With the Fermi level less than 1.05 eV above the valence-band top, or less than 0.57 eV below the conduction-band bottom, its energy is below zero, so it would form until it had pushed the Fermi level back. No growth is in equilibrium with so unstable a crystal. Its own atoms' chemical potentials are on average 0.13 eV higher than those that are used, and one element's may be many times that, which would shift the formation energies, but not the levels.", "The remaining notes are on the crystal's structure and ground state.", "The crystal's relaxation moved far from the starting structure."], "on_the_method": {"known_error": "Twenty donors' levels were 0.15 eV from measured ones on average, but the seven deeper than 0.1 eV were 0.4 off and the worst 1.4; formation energies were 0.5 eV off for Schottky and Frenkel pairs, nearly all in halides, and a like calculation of neutral oxygen vacancies was 0.8 eV off."}}, "run_times": {"this_property": ["Our DFT code, r²SCAN single point (14 atoms, 24 k-points): 12 s on 4 vCPUs (AMD EPYC).", "Our DFT code, r²SCAN single point (14 atoms, 120 k-points): 12 s on 16 vCPUs (AMD EPYC).", "Our DFT code, r²SCAN single point with band energies, 2 runs (14 atoms, 24 k-points): 17 s (bands at 74 k-points) and 19 s (bands at 85 k-points) on 16 vCPUs (AMD EPYC).", "Our DFT code, r²SCAN single point with band energies (14 atoms, 60 k-points, bands at 4 k-points): 20 s on 4 vCPUs (AMD EPYC).", "Our DFT code, HSE06 single point with band energies (14 atoms, 24 k-points, bands at 4 k-points): 2.7 min on 16 vCPUs (AMD EPYC).", "Our DFT code, r²SCAN DFPT Γ-point phonons, permittivity and Born charges with their ground state (14 atoms, 48 k-points, further k-points of its own for the field's response): 83 s on 16 vCPUs (AMD EPYC).", "pydefect, finite-size charge corrections, 17 runs: 1 to 6 s each on 4 vCPUs, summing to 39 s.", "Its runs, timed or not, include those on the perfect crystal, and any on an element, but not those behind its hull of competing phases."]}}